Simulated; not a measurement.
{"material": "amorphous SiO₂/largely crystalline HfO₂ with an oxide layer of 75% Al and 25% Pb", "family": "dipole layers between amorphous silica and largely crystalline hafnia", "design": {"dopant": "Pb", "codopant": "Al", "share": 75}, "added_cations_1e14_per_cm2": {"Al": 5.44, "Pb": 1.81}, "method": "Learned potentials made this structure. NEP89 quenched the two films, and PET-MAD relaxed them, and then, with every mass set to 25 u, melted the middle of the stack at 5000 K, held it at 3200 K for 4.5 ps, cooled it to 1400 K in 9 ps and then to 100 K, and relaxed it. r²SCAN at 500 eV (PAW, Γ point, dipole correction) then relaxed it for up to 12 steps, towards 0.12 eV/Å. Atoms tagged 0 stayed where the potentials put them, and those tagged 2 moved as one body. The undoped stacks' and crystalline oxides' values were calculated beforehand in the DFT code, with the same PAW files. A threshold shift is the vacuum step of a blank, which is the same stack with a layer of HfO₂, less this stack's.", "check_against_measurements": "This method missed its check: for six elements, differences between mean shifts were 0.32 V off, where 0.25 was allowed and predicting no change gives 0.44. That supports a large change's direction, and not its size. The other quantities are unchecked. Measured with Al alone, in other stacks: +40 mV for each 10¹⁴/cm² (Suarez-Segovia et al., IEEE Electron Device Letters), and +0.12 V for 0.56 nm of its oxide (Zheng et al., IEEE Transactions on Electron Devices, 2022). No measured shift was compared for Pb.", "limits": "There is no silicon channel, gate metal or fixed charge, and the layer was put at the interface by hand. The potentials have no explicit long-range electrostatics. PET-MAD's energies favour large dipoles more than r²SCAN's do, so it probably exaggerates differences between layers. The slab's free faces can set its gap. The melt's height is fixed by an assumed volume for each oxide, which the added thickness mostly repeats.", "note": "This is one small glass. Its step scatters from glass to glass by 0.6 to 1.2 V, depending on the layer, so only the mean of many is a prediction. A state's shares are as the DFT code divides it among the atoms, and another division would give other shares.", "zero_of_the_shifts": "The blank only adds HfO₂ to HfO₂, which should shift nothing, yet its vacuum step lies 0.26 ± 0.05 V from that of the stack with no layer, for an unknown cause. So the zero of these shifts is unsure by about that much, and those from the blank were mostly more negative than the measured ones. This layer's mean shift is negative from the blank and positive from the stack with no layer, so the calculation doesn't show which way it moves a threshold.", "threshold_shift_of_all_cells_V": {"mean": -0.208, "standard_error": 0.081, "cells": 128, "mean_from_the_stack_with_no_layer": 0.057}, "r2SCAN": {"vacuum_step_hafnia_less_silica_eV": 0.702, "slab_gap_eV": 3.335, "highest_filled_state_shares": {"Si": 0.0, "O": 0.94, "Hf": 0.06, "Al": 0.0, "Pb": 0.0}, "lowest_empty_state_shares": {"Si": 0.01, "O": 0.43, "Hf": 0.05, "Al": 0.01, "Pb": 0.5}, "threshold_shift_V": -1.098, "largest_force_left_eV_per_angstrom": 0.333, "dopants": {"Al": {"effective_coordination_number": 4.48, "oxygen_bond_angstrom": 1.815, "share_of_its_oxygens_on_Si": 0.38, "share_of_its_oxygens_on_Hf": 0.75}, "Pb": {"effective_coordination_number": 3.56, "oxygen_bond_angstrom": 2.369, "share_of_its_oxygens_on_Si": 0.5, "share_of_its_oxygens_on_Hf": 0.88}}, "Si_O_Si_bridges": 41, "oxygens_on_one_Si": 14, "O_O_bonds": 0}, "structure_from_the_learned_potentials": {"cell_angstrom": [10.5, 10.5, 30.0], "elements": "Si O O Si Si Si Si O O Si Si O Si O O O O O O Si O O Si O O O O Si O Si O Si O O O O O O Si O O O Si O Si O Si Si O Si O Si Si O O Si O O O O O O O Si O Si O O O O O O O O O O Hf O O O O O O Hf Hf O Hf Hf Hf Hf O Hf O O Hf Hf Hf O O O O O O Hf Hf O O O O O O O Hf O O Hf O O O O O Hf O Hf O O O O O O O Hf O Hf O Hf Hf O O O Hf O Hf Hf Al Al Al Al O O Pb Al Pb O O Al O O O O O O O", "tags": "1110011111001010100011011001101010001010101110000111001010011011011101011112112112111111121112112111212211211121221112212111221212211211211122111111111111111111111", "positions_angstrom": [[0.064, 0.556, 11.456], [3.683, 6.018, 12.94], [2.526, 8.787, 11.434], [3.596, 3.694, 6.805], [5.059, 10.08, 8.625], [7.148, 4.011, 12.329], [3.179, 4.966, 11.89], [0.081, 9.619, 12.216], [9.528, 1.578, 12.226], [1.506, 8.971, 12.707], [6.963, 6.134, 8.392], [6.933, 4.547, 8.683], [0.384, 6.92, 14.461], [4.485, 0.013, 5.415], [2.714, 3.516, 12.541], [4.47, 0.942, 7.929], [4.01, 1.245, 12.872], [0.477, 1.61, 8.072], [4.698, 9.013, 7.477], [1.615, 8.083, 7.264], [7.661, 8.994, 15.236], [10.233, 5.77, 9.558], [4.222, 6.594, 6.758], [10.467, 3.991, 11.657], [7.871, 3.652, 10.924], [10.227, 4.294, 7.414], [6.672, 10.283, 8.792], [4.126, 8.739, 11.33], [4.332, 4.576, 10.789], [5.058, 1.201, 6.412], [9.407, 6.792, 13.846], [3.952, 9.093, 6.014], [10.102, 0.189, 9.947], [4.401, 7.62, 5.477], [2.312, 8.982, 6.055], [0.42, 6.954, 7.192], [2.879, 1.265, 18.165], [8.428, 6.353, 7.69], [4.351, 3.267, 9.827], [5.656, 6.439, 7.5], [1.282, 7.497, 13.245], [4.059, 3.789, 8.353], [2.914, 1.999, 11.947], [3.388, 2.128, 10.407], [7.185, 3.236, 9.535], [4.502, 2.638, 5.961], [7.608, 0.792, 7.893], [0.862, 3.185, 7.889], [8.03, 2.126, 8.764], [6.462, 6.94, 11.35], [2.074, 9.972, 13.837], [0.703, 4.781, 10.422], [9.959, 5.845, 7.931], [2.048, 3.235, 6.789], [7.148, 8.01, 12.381], [10.395, 0.1, 8.326], [7.064, 6.867, 9.849], [1.39, 3.783, 9.316], [3.802, 5.15, 6.157], [4.529, 9.749, 10.108], [1.496, 1.243, 11.726], [8.996, 0.065, 7.464], [0.076, 2.978, 14.296], [3.606, 3.46, 16.009], [0.916, 9.347, 8.065], [9.855, 3.082, 12.847], [5.787, 2.532, 9.857], [4.916, 7.359, 11.039], [6.688, 1.162, 6.577], [1.912, 5.594, 11.086], [2.917, 7.122, 7.673], [6.771, 5.603, 12.288], [3.833, 10.404, 20.62], [1.503, 3.468, 19.906], [8.906, 10.129, 19.927], [6.734, 0.345, 24.585], [9.248, 5.179, 18.346], [1.097, 5.568, 14.923], [8.664, 6.121, 22.945], [9.93, 4.038, 16.731], [9.682, 7.022, 17.771], [9.928, 4.081, 22.204], [3.964, 4.914, 15.369], [2.369, 10.124, 19.102], [8.202, 1.054, 18.681], [6.268, 3.826, 20.164], [3.964, 10.148, 14.422], [5.838, 5.614, 19.782], [0.133, 2.422, 21.038], [5.262, 5.921, 23.455], [2.315, 7.091, 17.639], [5.686, 2.326, 21.43], [5.501, 6.298, 17.896], [3.575, 9.513, 23.413], [5.596, 9.87, 19.675], [10.293, 6.028, 21.683], [7.601, 7.699, 22.239], [3.906, 2.548, 20.448], [4.119, 8.993, 18.565], [6.992, 9.647, 17.977], [6.646, 4.923, 24.429], [2.084, 3.476, 16.578], [0.366, 7.622, 22.709], [5.494, 9.964, 23.395], [2.176, 6.669, 19.559], [6.742, 8.42, 20.367], [7.408, 2.788, 22.495], [6.119, 6.284, 21.679], [7.802, 6.173, 19.283], [3.207, 7.702, 20.912], [1.986, 2.584, 22.33], [6.264, 3.32, 15.218], [2.738, 0.656, 22.158], [6.06, 7.992, 23.565], [9.216, 7.718, 20.811], [8.452, 8.33, 18.918], [3.618, 5.161, 19.741], [6.38, 0.377, 21.778], [4.62, 4.208, 22.432], [6.389, 1.256, 19.45], [3.508, 6.653, 23.957], [2.906, 4.1, 21.543], [3.434, 8.061, 15.189], [5.905, 5.165, 16.391], [8.543, 9.379, 22.856], [9.887, 0.913, 22.3], [7.499, 4.044, 17.551], [8.899, 2.508, 24.534], [9.702, 9.528, 17.59], [1.835, 5.747, 21.922], [4.455, 1.399, 22.981], [8.148, 3.315, 15.855], [4.534, 3.597, 17.356], [8.176, 1.037, 23.416], [1.955, 9.514, 17.154], [10.197, 9.498, 21.546], [8.3, 4.164, 23.63], [9.309, 2.51, 19.488], [1.184, 0.679, 20.447], [7.888, 1.271, 16.568], [2.458, 7.78, 22.713], [1.453, 9.711, 22.461], [3.072, 3.06, 18.724], [7.551, 7.184, 14.348], [6.642, 10.21, 16.152], [0.652, 8.229, 17.464], [3.94, 6.514, 14.545], [0.744, 4.03, 15.577], [8.392, 3.687, 13.386], [7.78, 5.508, 15.547], [6.81, 10.357, 12.331], [3.473, 8.523, 16.936], [9.903, 10.098, 15.468], [0.26, 5.686, 19.701], [5.667, 6.679, 14.925], [5.334, 2.246, 14.083], [0.338, 8.025, 15.653], [1.006, 8.496, 19.442], [5.94, 3.043, 12.645], [4.755, 9.246, 12.759], [4.863, 9.815, 16.206], [6.064, 0.601, 14.405], [3.882, 2.145, 15.135]]}, "structure_after_r2SCAN": {"cell_angstrom": [10.5, 10.5, 30.0], "elements": "Si O O Si Si Si Si O O Si Si O Si O O O O O O Si O O Si O O O O Si O Si O Si O O O O O O Si O O O Si O Si O Si Si O Si O Si Si O O Si O O O O O O O Si O Si O O O O O O O O O O Hf O O O O O O Hf Hf O Hf Hf Hf Hf O Hf O O Hf Hf Hf O O O O O O Hf Hf O O O O O O O Hf O O Hf O O O O O Hf O Hf O O O O O O O Hf O Hf O Hf Hf O O O Hf O Hf Hf Al Al Al Al O O Pb Al Pb O O Al O O O O O O O", "tags": "1110011111001010100011011001101010001010101110000111001010011011011101011112112112111111121112112111212211211121221112212111221212211211211122111111111111111111111", "positions_angstrom": [[-0.003, 0.552, 11.428], [3.583, 6.027, 12.897], [2.514, 8.776, 11.528], [3.596, 3.694, 6.805], [5.059, 10.08, 8.625], [7.072, 3.94, 12.286], [3.113, 4.979, 11.835], [0.01, 9.625, 12.193], [9.457, 1.576, 12.17], [1.399, 8.936, 12.719], [6.963, 6.134, 8.392], [6.933, 4.547, 8.683], [0.127, 6.907, 14.441], [4.485, 0.013, 5.415], [2.634, 3.532, 12.467], [4.47, 0.942, 7.929], [3.862, 1.242, 12.845], [0.477, 1.61, 8.072], [4.698, 9.013, 7.477], [1.615, 8.083, 7.264], [7.402, 9.151, 15.002], [10.202, 5.774, 9.546], [4.222, 6.594, 6.758], [10.396, 3.999, 11.602], [7.867, 3.594, 10.917], [10.227, 4.294, 7.414], [6.672, 10.283, 8.792], [4.122, 8.761, 11.352], [4.27, 4.58, 10.754], [5.058, 1.201, 6.412], [9.177, 6.512, 13.847], [3.952, 9.093, 6.014], [10.06, 0.172, 9.923], [4.401, 7.62, 5.477], [2.312, 8.982, 6.055], [0.42, 6.954, 7.192], [2.363, 1.241, 18.046], [8.428, 6.353, 7.69], [4.331, 3.257, 9.821], [5.656, 6.439, 7.5], [1.029, 7.476, 13.22], [4.059, 3.789, 8.353], [2.822, 2.012, 11.888], [3.355, 2.115, 10.369], [7.169, 3.228, 9.525], [4.502, 2.638, 5.961], [7.608, 0.792, 7.893], [0.862, 3.185, 7.889], [8.03, 2.126, 8.764], [6.425, 6.893, 11.364], [1.93, 9.926, 13.889], [0.666, 4.785, 10.4], [9.959, 5.845, 7.931], [2.048, 3.235, 6.789], [7.119, 7.877, 12.452], [10.395, 0.1, 8.326], [7.035, 6.865, 9.85], [1.39, 3.783, 9.316], [3.802, 5.15, 6.157], [4.463, 9.734, 10.081], [1.421, 1.249, 11.659], [8.996, 0.065, 7.464], [0.115, 2.965, 14.148], [3.379, 3.509, 15.968], [0.916, 9.347, 8.065], [9.785, 3.079, 12.782], [5.766, 2.532, 9.828], [4.895, 7.375, 11.055], [6.688, 1.162, 6.577], [1.857, 5.631, 11.043], [2.917, 7.122, 7.673], [6.618, 5.482, 12.178], [3.458, 10.34, 20.505], [1.129, 3.416, 19.825], [8.517, 9.98, 19.936], [6.332, 0.252, 24.493], [8.772, 5.289, 17.98], [0.88, 5.628, 15.023], [8.262, 6.029, 22.853], [9.582, 3.93, 16.516], [9.339, 7.174, 17.727], [9.526, 3.988, 22.112], [3.773, 4.967, 15.385], [2.001, 10.098, 19.04], [7.979, 0.868, 18.616], [5.845, 3.778, 20.058], [3.863, 10.185, 14.367], [5.39, 5.56, 19.721], [-0.24, 2.338, 20.977], [4.86, 5.829, 23.362], [1.877, 7.072, 17.543], [5.301, 2.245, 21.328], [5.0, 6.26, 17.83], [3.172, 9.42, 23.321], [5.236, 9.823, 19.56], [9.885, 5.922, 21.571], [7.198, 7.607, 22.147], [3.518, 2.464, 20.343], [3.732, 8.987, 18.417], [6.683, 9.529, 17.867], [6.244, 4.83, 24.337], [1.841, 3.491, 16.505], [-0.036, 7.53, 22.617], [5.092, 9.871, 23.302], [1.727, 6.576, 19.463], [6.31, 8.326, 20.26], [7.006, 2.695, 22.403], [5.739, 6.189, 21.591], [7.365, 6.123, 19.086], [2.778, 7.612, 20.804], [1.584, 2.492, 22.238], [6.118, 3.486, 15.048], [2.336, 0.564, 22.065], [5.658, 7.899, 23.473], [8.793, 7.593, 20.741], [8.039, 8.264, 18.876], [3.208, 5.09, 19.645], [5.977, 0.284, 21.686], [4.218, 4.116, 22.34], [6.11, 1.14, 19.334], [3.106, 6.56, 23.865], [2.503, 4.009, 21.457], [3.321, 7.992, 15.17], [5.719, 5.174, 16.427], [8.141, 9.286, 22.764], [9.485, 0.82, 22.208], [7.18, 3.892, 17.424], [8.497, 2.416, 24.442], [9.426, 9.735, 17.59], [1.433, 5.655, 21.83], [4.052, 1.306, 22.889], [7.851, 3.018, 15.83], [4.27, 3.534, 17.335], [7.774, 0.944, 23.323], [1.575, 9.489, 16.994], [9.789, 9.375, 21.517], [7.898, 4.071, 23.538], [9.009, 2.325, 19.4], [0.854, 0.631, 20.382], [7.598, 1.166, 16.514], [2.056, 7.688, 22.62], [1.051, 9.619, 22.369], [2.697, 3.02, 18.631], [7.484, 7.226, 14.529], [6.413, 10.23, 16.093], [0.247, 8.253, 17.438], [3.872, 6.493, 14.492], [0.505, 4.031, 15.495], [8.307, 3.624, 13.382], [7.646, 5.989, 16.183], [7.012, 10.21, 12.673], [3.065, 8.377, 16.874], [10.301, 10.381, 15.608], [-0.181, 5.664, 19.542], [5.619, 6.542, 14.79], [5.145, 2.301, 13.982], [-0.074, 8.097, 15.555], [0.652, 8.474, 19.34], [5.874, 2.945, 12.542], [4.755, 9.269, 12.777], [4.651, 9.918, 16.144], [5.883, 0.724, 14.42], [3.703, 2.256, 15.038]]}, "run_times": ["melt and quench of 2 cells with the learned potential PET-MAD, 64 runs (163 atoms): 2,264 to 5,360 s each on 4 vCPUs (AMD EPYC, Intel Xeon).", "r²SCAN relaxation, 128 runs (163 atoms): 98 to 851 s each on 16 vCPUs (AMD EPYC, Intel Xeon).", "HSE06 single point, 4 runs (163 atoms): 408 to 839 s each on 16 vCPUs (AMD EPYC, Intel Xeon)."]}